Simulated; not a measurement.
{"formula": "CaTiO3", "space_group": "Pm-3m", "property": "electronic permittivity and Born charges", "method": {"name": "HSE06 perturbation theory, with the ions held, on the structure from r²SCAN", "program": "dft", "known_error": "In our tests of HSE06 on 19 crystals without moments, the electronic permittivity was typically 2% from the measured one, and at worst 35% too low."}, "notes": ["The indices and the reflectance, at normal incidence, hold well below the gap and above the vibrations, and the polarisability is by Clausius and Mossotti's relation.", "Tensors have x along a and y in the plane of a and b, and a Born tensor is that of the atom at its site's listed position, with a row for each direction of the field.", "The remaining notes are on the crystal's structure and ground state.", "The gap in r²SCAN is typically 20 to 30% too narrow, by our tests."], "caution": "Some of these results are doubtful; see the notes after them.", "values": {"electronic_permittivity": 5.0, "refractive_index": 2.24, "principal_refractive_indices": [2.236, 2.236, 2.236], "birefringence": 0.0, "reflectance_below_the_gap": 0.146, "electronic_polarisability_Å3_per_formula_unit": 7.8, "electronic_permittivity_tensor": [[5.0, 0, 0], [0, 5.0, 0], [0, 0, 5.0]], "born_charges_e": [{"site": "Ca", "mean": 2.52}, {"site": "Ti", "mean": 6.83}, {"site": "O", "mean": -3.12, "tensor": [[-5.51, 0, 0], [0, -1.92, 0], [0, 0, -1.92]]}]}, "measured": ["Measured on CaTiO3 (perovskite, Pnma): electronic permittivity 6.3.", "Measured on CaTiO3 (Pnma): electronic permittivity 5.7 (single crystal, infrared reflectivity fit).", "Measured on CaTiO3 (Pnma): electronic permittivity 6 (300 K).", "Measured on CaTiO3 (perovskite, orthorhombic, Pnma): refractive index 2.3 (single crystal, at 589 nm, mean of the principal indices).", "Measured on CaTiO3 (perovskite, orthorhombic, Pnma): refractive index 2.4 (at 589 nm, mean index).", "Measured on CaTiO3 (perovskite, Pnma): refractive index 2.34 (mean index).", "Measured on CaTiO3 (perovskite, Pnma): size of the birefringence 0.017 (at 589 nm)."], "structure": {"cell": {"a": 3.852}, "sites": [["Ca", "1a", 0, 0, 0], ["Ti", "1b", 0.5, 0.5, 0.5], ["O", "3c", 0, 0.5, 0.5]], "relaxed_in": "r²SCAN", "starting_structure": "a calculated one from the Materials Project"}, "ground_state": {"method": "r²SCAN", "program": "dft", "energy_above_hull_meV_per_atom": 66, "magnetic_order": "none"}, "notes_on_the_results": {"notes": ["The structure's stability wasn't tested in HSE06. In r²SCAN a vibration at Γ is imaginary, at 131i cm⁻¹.", "The remaining notes are on the crystal's structure and ground state.", "The crystal lies 66 meV per atom above another structure of this formula, a measured one (COD 1567488) in space group Pnma."]}, "run_times": {"this_property": ["HSE06 single point (5 atoms, 5×5×5 k-mesh): 4 s on 16 vCPUs (AMD EPYC).", "HSE06 DFPT permittivity and Born charges with their ground state (5 atoms, 5×5×5 k-mesh, 6×6×6 k-mesh for the field's response in a reduced basis, 3×3×3 k-mesh for the exact exchange in that response): 45 s on 16 vCPUs (AMD EPYC).", "Together these used 13 vCPU-minutes."]}}